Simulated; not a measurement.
{"formula": "Rb8H3Cl4F", "space_group": "R-3m", "property": "orbital make-up of the electronic states", "method": {"name": "r²SCAN+rVV10, with Löwdin's projections of the states", "program": "our DFT code", "known_error": "In our tests on 61 crystals, our DFT code and VASP agreed within 0.05 eV on a centre and 1 point on a share nine times in ten, but another choice of orbitals often changes a share by 10 to 60% of itself, and typically moves a centre by 0.1 eV, or by 0.3 for an early metal's d and 0.7 for a metal's p."}, "notes": ["Our DFT code projects the states on free atoms' orbitals, made orthogonal by Löwdin's method, and our own script averages over energy, so counts and shares are approximate.", "A shell's centre is the mean energy of the middle 80% of its filled states, over all its element's atoms, and its marks are the means around their 10% and 90% points. Its count includes its share of the bonds, so a formally empty shell has one too.", "What a shell has below the lowest energy that is counted, as in the 2s bands of N, O and F, is left out, so its count can be short.", "Energies are from the valence-band top, and states are counted down to −12 eV, or −17 for Rb 4p. A shell may have gaps between its marks, so its centre is a mean and needn't be a level. Weight in a distant band can pull a mark far out, and the centre too.", "The shares of the highest filled and the lowest empty state are means over any states that are degenerate with them. Those within 0.3 eV can differ, since a flatter band nearby can outweigh that state.", "These states are calculated without spin–orbit coupling, which would split Rb 4p.", "The remaining notes are on the crystal's structure and ground state.", "The gap in r²SCAN+rVV10 is typically 20 to 30% too narrow, by our tests."], "caution": "Some of these results are doubtful; see the notes after them.", "values": {"filled_shells": {"Rb 4p": {"electrons_per_atom": 6.0, "centre_eV": -10.12, "lower_mark_eV": -10.3, "upper_mark_eV": -10.0}, "H 1s": {"electrons_per_atom": 1.6, "centre_eV": -0.12, "lower_mark_eV": -0.3, "upper_mark_eV": 0.0}, "Cl 3p": {"electrons_per_atom": 5.8, "centre_eV": -2.27, "lower_mark_eV": -2.5, "upper_mark_eV": -2.0}, "F 2p": {"electrons_per_atom": 5.8, "centre_eV": -2.79, "lower_mark_eV": -2.8, "upper_mark_eV": -2.6}}, "shares_within_0.3_eV_of_the_valence_band_top_percent": {"H 1s": 80, "Cl 3p": 2, "the rest": 17}, "shares_within_0.3_eV_of_the_conduction_band_bottom_percent": {"H 1s": 1, "Cl 3p": 1, "the rest": 98}, "shares_of_the_highest_filled_state_percent": {"H 1s": 88, "Cl 3p": 2, "the rest": 10}, "shares_of_the_lowest_empty_state_percent": {"F 2p": 1, "the rest": 99}}, "structure": {"cell": {"a": 8.746, "c": 21.643}, "sites": [["Rb", "6c", 0, 0, 0.2413], ["Rb", "18h", 0.1629, 0.8371, 0.5732], ["H", "9d", 0.5, 0, 0.5], ["Cl", "3a", 0, 0, 0], ["Cl", "9e", 0.5, 0, 0], ["F", "3b", 0, 0, 0.5]], "relaxed_in": "r²SCAN+rVV10", "starting_structure": "a calculated one from the Alexandria database"}, "ground_state": {"method": "r²SCAN+rVV10", "program": "our DFT code", "energy_above_hull_meV_per_atom": 21, "magnetic_order": "none"}, "notes_on_the_results": {"notes": ["The highest energy at which Rb 4p holds most of the states is −9.89 eV, and the next band begins 7.00 eV above that.", "The rest of the states lies in shells that aren't named, such as most elements' outer s, or in no orbital, as between the atoms. At the conduction-band bottom it is so large that the named shells are a poor description. Most metals' empty p shells aren't projected on, so their neighbours' counts and shares take in part of that weight."]}, "run_times": {"this_property": ["Our DFT code, r²SCAN+rVV10 single point with density of states (16 atoms, 4×4×4 k-mesh, 8×8×8 k-mesh for the density of states): 36 s on 16 vCPUs (Intel Xeon)."]}}